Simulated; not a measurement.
{"material": "Ag on AlSb(001)", "family": "semiconductors under one contact", "design": {"semiconductor": "AlSb", "face": "(001)", "contact": "Ag"}, "name": "Ag on AlSb(001)", "semiconductor": "AlSb", "semiconductor_face": "(001)", "contact": "Ag", "contact_structure": "fcc", "contact_space_group": "Fm-3m", "spin": "none, so any magnetic order is left out", "terminating_element": null, "segregated_element": null, "method": "Periodic cells of alternating semiconductor and contact, each with two interfaces and its own orientation of the contact, which takes the strain. The learned potential PET-MAD chose each cell's endings and arrangement. Our DFT code then relaxed all but the semiconductor's middle in r²SCAN (PAW, 480 eV). A barrier joins r²SCAN's Fermi level to the bulk's HSE06 band edges through the electrostatic potential in that middle, with spin–orbit coupling in the valence edge. It and the interface energy are means of the cell's two interfaces. The interface energy is against the bulk semiconductor and the strained contact, whose strain energy is the learned potential's, at the chemical potentials given, which are in the middle of any range that is left free, and against the pure element for any added atoms. That with no reservoir has each cell at the potentials that favour it least, of those that the two crystals allow. A relaxation has settled once its forces are under 0.12 eV/Å and the next step promises under 0.03 eV, or once they are under 0.35 eV/Å and two steps have gained under 0.03 eV.", "check_against_measurements": {"summary": "The calculated electron barriers were compared with 84 published values, for cleanly laid metals and a few silicides on 16 semiconductors, and their difference between two semiconductors under one contact was 0.42 eV off (root mean square), or 0.38 eV without two partly finished cases. Diamond, SiC, GaN and ZnO were then set aside, as their barriers had been 0.6 to 1.2 eV off in separate checks of changing the contact, and on the other eleven it was 0.30 eV off, against 0.58 eV for predicting none, with barriers that were 0.16 eV too low on average, and nearly 0.4 eV on ZnS, ZnTe and CdTe. The difference between two contacts on one III–V crystal was worse than predicting none, and so was that between two nitrides or other such compounds on Si or Ge. On Ge, counting a later comparison, six of the seven contacts that were calculated under 0.35 eV measure 0.49 to 0.60. The ordered alloys, InAs, GaSb, AlSb, AlP, BP, BAs, BeTe, CdSe, the polar faces of CdS, compound contacts on any of these but Si and Ge, hole barriers, interface energies and the effect of changing the face are unchecked.", "properties": {"electron barrier": {"bar": "missed, with an error in a change of 0.42 eV, against a bar of 0.40 and 1.50 for predicting no change, once two partly finished cases are counted", "least_change_taken_as_resolved": "0.45 eV"}}, "failed": {"a barrier's change between two contacts on one III–V crystal": "an error in a change of 0.22 eV, against a bar of 0.40 and 0.17 for predicting no change", "a barrier's change between two nitrides or other such compounds on Si or Ge": "an error in a change of 0.36 eV, against a bar of 0.40 and 0.26 for predicting no change"}}, "notes": ["every interface is clean and at 0 K; the search lets the outer 3 to 4 Å of each crystal mix, which for a reactive metal can take up most or all of the contact, as that may be only 11 Å thick", "the search is short and can miss the lowest arrangement, and the barriers have no image lowering or band bending", "the k-mesh is shifted to leave out the zone's centre, so states at a band's very edge aren't sampled; a negative barrier means that the Fermi level lies in the band, and its size is rough", "VASP supplied the band edges' small steps from the k-mesh to the true extrema, and the spin–orbit shift"], "caution": "Some of these results are doubtful; see the notes after them.", "electron_barrier_eV": 1.0, "hole_barrier_eV": 0.58, "hse06_band_gap_eV": 1.57, "interface_energy_J_per_m2": 0.7, "interface_energy_with_no_reservoir_J_per_m2": 0.79, "values_are": "means over the cells", "cells_without_a_result": 0, "barrier_standard_error_eV": 0.07, "barrier_standard_error_is": "from the 0.14 eV by which such a contact's cells usually scatter", "chemical_potentials_against_the_elements_eV": {"Al": -0.27, "Sb": -0.27, "Ag": 0.0}, "cells": [{"contact_face": "(100)", "contact_strains_percent": [0.4, 0.4], "area_angstrom2": 76.4, "formula": "Ag67Al32Sb36", "electron_barrier_eV": 0.91, "hole_barrier_eV": 0.66, "interface_energy_J_per_m2": 0.75, "k_mesh": [4, 4, 1], "largest_force_eV_per_angstrom": 0.047, "relaxation_settled": true, "thickest_mixed_layer_angstrom": 0.0, "contact_atoms": 67, "contact_atoms_over_3.6_angstrom_from_the_semiconductors": 45, "structure_from_the_learned_potential": {"lattice_angstrom": [[8.74, 0.0, 0.0], [0.0, 8.74, 0.0], [3.628, 3.628, 41.651]], "species": ["Ag", "Ag", "Ag", "Ag", "Ag", "Ag", "Ag", "Ag", "Ag", "Ag", "Ag", "Ag", "Ag", "Ag", "Ag", "Ag", "Ag", "Ag", "Ag", "Ag", "Sb", "Sb", "Sb", "Sb", "Al", "Al", "Al", "Al", "Sb", "Sb", "Sb", "Sb", "Al", "Al", "Al", "Al", "Sb", "Sb", "Sb", "Sb", "Al", "Al", "Al", "Al", "Sb", "Sb", "Sb", "Sb", "Al", "Al", "Al", "Al", "Sb", "Sb", "Sb", "Sb", "Al", "Al", "Al", "Al", "Sb", "Sb", "Sb", "Sb", "Al", "Al", "Al", "Al", "Sb", "Sb", "Sb", "Sb", "Al", "Al", "Al", "Al", "Sb", "Sb", "Sb", "Sb", "Al", "Al", "Al", "Al", "Sb", "Sb", "Sb", "Sb", "Ag", "Ag", "Ag", "Ag", "Ag", "Ag", "Ag", "Ag", "Ag", "Ag", "Ag", "Ag", "Ag", "Ag", "Ag", "Ag", "Ag", "Ag", "Ag", "Ag", "Ag", "Ag", "Ag", "Ag", "Ag", "Ag", "Ag", "Ag", "Ag", "Ag", "Ag", "Ag", "Ag", "Ag", "Ag", "Ag", "Ag", "Ag", "Ag", "Ag", "Ag", "Ag", "Ag", "Ag", "Ag", "Ag", "Ag"], "cartesian_positions_angstrom": [[4.38, 2.909, -17.514], [4.379, 5.841, -17.511], [1.5, 0.005, -17.489], [7.262, 0.005, -17.486], [4.382, 0.004, -17.501], [1.478, 2.936, -17.486], [1.478, 5.814, -17.483], [7.279, 2.936, -17.482], [7.278, 5.815, -17.48], [0.013, 1.436, -15.529], [0.013, 7.313, -15.527], [2.915, 4.373, -15.444], [5.833, 4.375, -15.442], [2.928, 1.439, -15.396], [5.833, 1.442, -15.396], [2.928, 7.308, -15.395], [5.831, 7.308, -15.394], [0.004, 4.375, -15.383], [7.311, 8.744, -13.348], [1.46, 0.003, -13.337], [4.367, 2.786, -13.228], [4.368, 5.966, -13.224], [8.737, 2.647, -13.07], [8.735, 6.101, -13.067], [2.221, 2.316, -11.614], [6.513, 2.314, -11.615], [6.511, 6.43, -11.611], [2.22, 6.426, -11.612], [2.212, 8.742, -10.183], [6.532, 8.743, -10.181], [6.534, 4.371, -9.914], [2.204, 4.37, -9.911], [8.741, 8.744, -8.593], [4.371, 0.004, -8.553], [8.737, 4.373, -8.425], [4.37, 4.373, -8.392], [4.371, 6.597, -6.949], [4.371, 2.149, -6.948], [0.0, 6.597, -6.97], [0.001, 2.148, -6.969], [6.555, 2.185, -5.408], [6.555, 6.555, -5.408], [2.185, 2.185, -5.408], [2.185, 6.555, -5.408], [6.555, 4.37, -3.863], [6.555, 0.0, -3.863], [2.185, 4.37, -3.863], [2.185, 0.0, -3.863], [0.0, 0.0, -2.318], [0.0, 4.37, -2.318], [4.37, 0.0, -2.318], [4.37, 4.37, -2.318], [0.0, 2.185, -0.772], [0.0, 6.555, -0.772], [4.37, 2.185, -0.772], [4.37, 6.555, -0.772], [2.185, 6.555, 0.772], [2.185, 2.185, 0.772], [6.555, 6.555, 0.772], [6.555, 2.185, 0.772], [2.185, 0.0, 2.318], [2.185, 4.37, 2.318], [6.555, 0.0, 2.318], [6.555, 4.37, 2.318], [4.37, 4.37, 3.863], [4.37, 0.0, 3.863], [0.0, 4.37, 3.863], [0.0, 0.0, 3.863], [4.37, 6.555, 5.408], [4.37, 2.185, 5.408], [0.0, 6.555, 5.408], [0.0, 2.185, 5.408], [6.554, 2.184, 6.913], [6.554, 6.556, 6.89], [2.184, 2.183, 7.002], [2.184, 6.555, 6.977], [6.556, 4.387, 8.394], [6.56, 8.722, 8.397], [2.187, 8.714, 8.603], [2.185, 4.392, 8.602], [4.475, 8.696, 10.063], [8.636, 4.406, 10.066], [4.474, 4.405, 10.063], [8.641, 8.696, 10.068], [8.278, 2.182, 11.518], [4.82, 2.181, 11.519], [4.952, 6.551, 11.673], [8.143, 6.55, 11.674], [2.176, 3.64, 11.782], [2.177, 0.74, 11.797], [6.549, 2.177, 13.829], [3.617, 5.098, 13.84], [0.744, 5.1, 13.842], [0.741, 8.003, 13.841], [3.616, 8.002, 13.842], [6.548, 8.003, 13.886], [6.551, 5.087, 13.89], [0.749, 2.184, 13.976], [3.61, 2.182, 13.976], [7.989, 0.708, 15.929], [5.11, 0.708, 15.928], [5.11, 3.649, 15.93], [7.99, 3.649, 15.932], [2.18, 6.55, 15.946], [2.179, 0.691, 15.934], [2.18, 3.67, 15.937], [8.016, 6.549, 15.958], [5.085, 6.548, 15.957], [0.725, 2.178, 17.971], [0.725, 8.008, 18.002], [0.725, 5.089, 18.004], [6.549, 2.178, 17.994], [6.549, 8.003, 18.01], [6.549, 5.092, 18.011], [3.639, 2.179, 17.97], [3.638, 8.008, 18.001], [3.639, 5.089, 18.002], [8.01, 0.727, 20.042], [8.01, 6.546, 20.049], [8.01, 3.63, 20.044], [5.088, 0.727, 20.049], [5.089, 6.546, 20.056], [5.088, 3.63, 20.053], [2.185, 0.728, 20.044], [2.185, 6.546, 20.052], [2.186, 3.629, 20.048], [6.553, 8.006, 22.087], [6.55, 5.089, 22.094], [6.549, 2.176, 22.095], [3.636, 8.006, 22.103], [3.637, 5.09, 22.125], [3.637, 2.176, 22.128], [0.724, 8.006, 22.087], [0.729, 5.089, 22.094], [0.729, 2.176, 22.096]]}, "structure_relaxed_in_r2scan": {"lattice_angstrom": [[8.74, 0.0, 0.0], [0.0, 8.74, 0.0], [3.577, 3.586, 41.649]], "species": ["Ag", "Ag", "Ag", "Ag", "Ag", "Ag", "Ag", "Ag", "Ag", "Ag", "Ag", "Ag", "Ag", "Ag", "Ag", "Ag", "Ag", "Ag", "Ag", "Ag", "Sb", "Sb", "Sb", "Sb", "Al", "Al", "Al", "Al", "Sb", "Sb", "Sb", "Sb", "Al", "Al", "Al", "Al", "Sb", "Sb", "Sb", "Sb", "Al", "Al", "Al", "Al", "Sb", "Sb", "Sb", "Sb", "Al", "Al", "Al", "Al", "Sb", "Sb", "Sb", "Sb", "Al", "Al", "Al", "Al", "Sb", "Sb", "Sb", "Sb", "Al", "Al", "Al", "Al", "Sb", "Sb", "Sb", "Sb", "Al", "Al", "Al", "Al", "Sb", "Sb", "Sb", "Sb", "Al", "Al", "Al", "Al", "Sb", "Sb", "Sb", "Sb", "Ag", "Ag", "Ag", "Ag", "Ag", "Ag", "Ag", "Ag", "Ag", "Ag", "Ag", "Ag", "Ag", "Ag", "Ag", "Ag", "Ag", "Ag", "Ag", "Ag", "Ag", "Ag", "Ag", "Ag", "Ag", "Ag", "Ag", "Ag", "Ag", "Ag", "Ag", "Ag", "Ag", "Ag", "Ag", "Ag", "Ag", "Ag", "Ag", "Ag", "Ag", "Ag", "Ag", "Ag", "Ag", "Ag", "Ag"], "cartesian_positions_angstrom": [[4.412, 2.92, -17.514], [4.406, 5.866, -17.508], [1.523, 0.017, -17.494], [7.274, 0.011, -17.5], [4.405, 0.019, -17.499], [1.502, 2.948, -17.496], [1.502, 5.839, -17.493], [7.3, 2.952, -17.504], [7.301, 5.84, -17.497], [0.022, 1.453, -15.55], [0.031, 7.326, -15.536], [2.925, 4.378, -15.489], [5.869, 4.375, -15.48], [2.948, 1.449, -15.412], [5.846, 1.446, -15.398], [2.959, 7.329, -15.404], [5.836, 7.326, -15.399], [0.027, 4.385, -15.415], [7.344, 8.741, -13.398], [1.462, 0.014, -13.405], [4.317, 2.803, -13.204], [4.366, 5.901, -13.221], [8.714, 2.641, -13.071], [8.744, 6.099, -13.076], [2.183, 2.295, -11.601], [6.5, 2.299, -11.627], [6.523, 6.426, -11.626], [2.215, 6.414, -11.615], [2.222, 8.724, -10.178], [6.496, 8.734, -10.186], [6.522, 4.363, -9.924], [2.188, 4.361, -9.906], [8.73, 8.734, -8.627], [4.363, -0.006, -8.546], [8.724, 4.367, -8.43], [4.361, 4.367, -8.402], [4.369, 6.586, -6.938], [4.37, 2.147, -6.94], [-0.005, 6.598, -6.97], [-0.003, 2.136, -6.972], [6.555, 2.185, -5.408], [6.555, 6.555, -5.408], [2.185, 2.185, -5.408], [2.185, 6.555, -5.408], [6.555, 4.37, -3.863], [6.555, 0.0, -3.863], [2.185, 4.37, -3.863], [2.185, 0.0, -3.863], [0.0, 0.0, -2.318], [0.0, 4.37, -2.318], [4.37, 0.0, -2.318], [4.37, 4.37, -2.318], [0.0, 2.185, -0.772], [0.0, 6.555, -0.772], [4.37, 2.185, -0.772], [4.37, 6.555, -0.772], [2.185, 6.555, 0.772], [2.185, 2.185, 0.772], [6.555, 6.555, 0.772], [6.555, 2.185, 0.772], [2.185, 0.0, 2.318], [2.185, 4.37, 2.318], [6.555, 0.0, 2.318], [6.555, 4.37, 2.318], [4.37, 4.37, 3.863], [4.37, 0.0, 3.863], [0.0, 4.37, 3.863], [0.0, 0.0, 3.863], [4.37, 6.555, 5.408], [4.37, 2.185, 5.408], [0.0, 6.555, 5.408], [0.0, 2.185, 5.408], [6.556, 2.2, 6.912], [6.556, 6.565, 6.898], [2.188, 2.194, 7.028], [2.187, 6.563, 6.978], [6.562, 4.398, 8.403], [6.566, 8.742, 8.388], [2.201, 8.712, 8.604], [2.191, 4.421, 8.611], [4.492, 8.711, 10.07], [8.645, 4.425, 10.081], [4.481, 4.402, 10.08], [8.652, 8.744, 10.059], [8.293, 2.214, 11.525], [4.825, 2.182, 11.527], [5.016, 6.559, 11.671], [8.132, 6.608, 11.657], [2.189, 3.596, 11.845], [2.176, 0.738, 11.858], [6.549, 2.174, 13.864], [3.607, 5.106, 13.847], [0.748, 5.098, 13.846], [0.744, 7.996, 13.862], [3.606, 7.985, 13.852], [6.556, 8.016, 13.932], [6.56, 5.072, 13.925], [0.742, 2.184, 14.003], [3.608, 2.174, 13.989], [7.989, 0.703, 15.944], [5.1, 0.703, 15.94], [5.1, 3.646, 15.944], [7.986, 3.648, 15.953], [2.179, 6.543, 15.947], [2.182, 0.684, 15.944], [2.188, 3.675, 15.95], [8.018, 6.536, 15.961], [5.074, 6.541, 15.954], [0.72, 2.174, 17.959], [0.722, 8.0, 17.992], [0.719, 5.082, 18.003], [6.54, 2.172, 17.994], [6.541, 7.992, 18.002], [6.54, 5.088, 18.012], [3.633, 2.17, 17.971], [3.633, 8.003, 18.005], [3.633, 5.09, 18.015], [8.002, 0.72, 20.025], [8.002, 6.534, 20.049], [8.001, 3.622, 20.038], [5.08, 0.716, 20.048], [5.076, 6.534, 20.073], [5.071, 3.624, 20.062], [2.172, 0.725, 20.034], [2.174, 6.535, 20.059], [2.179, 3.617, 20.047], [6.54, 7.992, 22.096], [6.533, 5.07, 22.106], [6.53, 2.16, 22.093], [3.62, 7.993, 22.103], [3.619, 5.072, 22.137], [3.623, 2.16, 22.126], [0.706, 7.993, 22.084], [0.712, 5.073, 22.094], [0.704, 2.16, 22.082]]}}, {"contact_face": "(110)", "contact_strains_percent": [6.5, 0.4], "area_angstrom2": 76.4, "formula": "Ag54Al32Sb32", "electron_barrier_eV": 0.99, "hole_barrier_eV": 0.58, "interface_energy_J_per_m2": 0.63, "k_mesh": [4, 4, 1], "largest_force_eV_per_angstrom": 0.028, "relaxation_settled": true, "thickest_mixed_layer_angstrom": 0.0, "contact_atoms": 54, "contact_atoms_over_3.6_angstrom_from_the_semiconductors": 30, "structure_from_the_learned_potential": {"lattice_angstrom": [[8.74, 0.0, 0.0], [0.0, 8.74, 0.0], [2.199, 2.747, 37.276]], "species": ["Ag", "Ag", "Ag", "Ag", "Ag", "Ag", "Ag", "Ag", "Ag", "Ag", "Ag", "Ag", "Ag", "Ag", "Ag", "Ag", "Ag", "Ag", "Al", "Al", "Al", "Al", "Sb", "Sb", "Sb", "Sb", "Al", "Al", "Al", "Al", "Sb", "Sb", "Sb", "Sb", "Al", "Al", "Al", "Al", "Sb", "Sb", "Sb", "Sb", "Al", "Al", "Al", "Al", "Sb", "Sb", "Sb", "Sb", "Al", "Al", "Al", "Al", "Sb", "Sb", "Sb", "Sb", "Al", "Al", "Al", "Al", "Sb", "Sb", "Sb", "Sb", "Al", "Al", "Al", "Al", "Sb", "Sb", "Sb", "Sb", "Al", "Al", "Al", "Al", "Sb", "Sb", "Sb", "Sb", "Ag", "Ag", "Ag", "Ag", "Ag", "Ag", "Ag", "Ag", "Ag", "Ag", "Ag", "Ag", "Ag", "Ag", "Ag", "Ag", "Ag", "Ag", "Ag", "Ag", "Ag", "Ag", "Ag", "Ag", "Ag", "Ag", "Ag", "Ag", "Ag", "Ag", "Ag", "Ag", "Ag", "Ag", "Ag", "Ag"], "cartesian_positions_angstrom": [[8.724, 2.235, -15.818], [4.355, 2.237, -15.819], [8.726, 5.125, -15.671], [4.355, 8.082, -15.655], [4.355, 5.126, -15.669], [8.726, 8.081, -15.654], [6.537, 6.6, -14.258], [2.169, 6.6, -14.258], [6.541, 0.767, -14.219], [2.171, 0.767, -14.219], [2.17, 3.694, -14.222], [6.541, 3.694, -14.222], [8.727, 2.228, -13.065], [4.357, 2.227, -13.065], [8.722, 5.178, -12.799], [4.354, 8.024, -12.784], [4.354, 5.174, -12.796], [8.726, 8.027, -12.782], [6.542, 2.178, -11.685], [2.172, 2.177, -11.685], [6.54, 6.56, -11.656], [2.169, 6.558, -11.656], [2.186, 4.357, -10.075], [6.554, 4.357, -10.076], [2.184, 8.748, -10.065], [6.556, 0.01, -10.067], [4.37, 4.377, -8.503], [-0.002, 4.375, -8.507], [4.371, 8.736, -8.497], [-0.002, 8.738, -8.495], [4.37, 6.554, -6.961], [4.37, 2.188, -6.966], [0.001, 6.551, -6.962], [0.0, 2.19, -6.965], [6.555, 2.185, -5.408], [6.555, 6.555, -5.408], [2.185, 2.185, -5.408], [2.185, 6.555, -5.408], [6.555, 4.37, -3.863], [6.555, 0.0, -3.863], [2.185, 4.37, -3.863], [2.185, 0.0, -3.863], [0.0, 0.0, -2.318], [0.0, 4.37, -2.318], [4.37, 0.0, -2.318], [4.37, 4.37, -2.318], [0.0, 2.185, -0.772], [0.0, 6.555, -0.772], [4.37, 2.185, -0.772], [4.37, 6.555, -0.772], [2.185, 6.555, 0.772], [2.185, 2.185, 0.772], [6.555, 6.555, 0.772], [6.555, 2.185, 0.772], [2.185, 0.0, 2.318], [2.185, 4.37, 2.318], [6.555, 0.0, 2.318], [6.555, 4.37, 2.318], [4.37, 4.37, 3.863], [4.37, 0.0, 3.863], [0.0, 4.37, 3.863], [0.0, 0.0, 3.863], [4.37, 6.555, 5.408], [4.37, 2.185, 5.408], [0.0, 6.555, 5.408], [0.0, 2.185, 5.408], [6.554, 2.184, 6.957], [6.554, 6.556, 6.945], [2.184, 2.184, 6.957], [2.184, 6.556, 6.945], [6.558, 4.378, 8.5], [2.189, 4.378, 8.5], [2.187, 8.73, 8.503], [6.558, 8.731, 8.504], [0.004, 4.372, 10.05], [4.373, 4.375, 10.051], [4.371, 8.726, 10.052], [0.002, 8.723, 10.053], [4.371, 2.183, 11.585], [0.002, 2.181, 11.586], [8.74, 6.547, 11.646], [4.369, 6.55, 11.647], [6.554, 5.03, 13.016], [2.186, 5.038, 13.018], [2.181, 7.918, 13.059], [6.553, 7.911, 13.061], [6.556, 2.1, 13.183], [2.186, 2.107, 13.184], [-0.001, 0.636, 14.474], [4.37, 0.635, 14.474], [-0.001, 3.557, 14.453], [4.369, 3.556, 14.453], [8.738, 6.465, 14.523], [4.368, 6.464, 14.523], [6.555, 4.971, 15.855], [2.184, 4.968, 15.856], [2.183, 7.933, 15.903], [6.553, 7.936, 15.904], [6.553, 2.078, 15.969], [2.183, 2.074, 15.97], [8.739, 3.527, 17.31], [4.368, 3.527, 17.31], [8.738, 6.447, 17.31], [4.368, 6.447, 17.31], [8.738, 0.615, 17.344], [4.368, 0.615, 17.344], [6.553, 4.983, 18.677], [2.183, 4.984, 18.678], [6.553, 7.896, 18.755], [2.182, 7.897, 18.753], [6.553, 2.069, 18.784], [2.183, 2.07, 18.786], [4.368, 6.447, 20.158], [8.738, 6.447, 20.158], [4.368, 0.61, 20.196], [8.738, 0.61, 20.196], [4.368, 3.521, 20.169], [8.738, 3.52, 20.169]]}, "structure_relaxed_in_r2scan": {"lattice_angstrom": [[8.74, 0.0, 0.0], [0.0, 8.74, 0.0], [2.199, 2.799, 37.228]], "species": ["Ag", "Ag", "Ag", "Ag", "Ag", "Ag", "Ag", "Ag", "Ag", "Ag", "Ag", "Ag", "Ag", "Ag", "Ag", "Ag", "Ag", "Ag", "Al", "Al", "Al", "Al", "Sb", "Sb", "Sb", "Sb", "Al", "Al", "Al", "Al", "Sb", "Sb", "Sb", "Sb", "Al", "Al", "Al", "Al", "Sb", "Sb", "Sb", "Sb", "Al", "Al", "Al", "Al", "Sb", "Sb", "Sb", "Sb", "Al", "Al", "Al", "Al", "Sb", "Sb", "Sb", "Sb", "Al", "Al", "Al", "Al", "Sb", "Sb", "Sb", "Sb", "Al", "Al", "Al", "Al", "Sb", "Sb", "Sb", "Sb", "Al", "Al", "Al", "Al", "Sb", "Sb", "Sb", "Sb", "Ag", "Ag", "Ag", "Ag", "Ag", "Ag", "Ag", "Ag", "Ag", "Ag", "Ag", "Ag", "Ag", "Ag", "Ag", "Ag", "Ag", "Ag", "Ag", "Ag", "Ag", "Ag", "Ag", "Ag", "Ag", "Ag", "Ag", "Ag", "Ag", "Ag", "Ag", "Ag", "Ag", "Ag", "Ag", "Ag"], "cartesian_positions_angstrom": [[8.724, 2.227, -15.835], [4.354, 2.227, -15.835], [8.725, 5.103, -15.695], [4.355, 8.077, -15.679], [4.355, 5.104, -15.695], [8.725, 8.076, -15.679], [6.54, 6.6, -14.296], [2.17, 6.6, -14.296], [6.542, 0.756, -14.231], [2.172, 0.756, -14.231], [2.172, 3.698, -14.234], [6.542, 3.698, -14.234], [8.729, 2.23, -13.072], [4.359, 2.229, -13.072], [8.727, 5.186, -12.832], [4.356, 8.011, -12.804], [4.357, 5.184, -12.831], [8.726, 8.014, -12.805], [6.544, 2.198, -11.684], [2.174, 2.197, -11.684], [6.543, 6.56, -11.683], [2.172, 6.56, -11.683], [2.184, 4.375, -10.07], [6.553, 4.375, -10.07], [2.182, 8.75, -10.078], [6.553, 0.011, -10.079], [4.369, 4.377, -8.493], [-0.002, 4.377, -8.494], [4.368, 8.741, -8.498], [-0.003, 8.741, -8.498], [4.37, 6.56, -6.956], [4.37, 2.187, -6.958], [-0.0, 6.559, -6.956], [-0.0, 2.188, -6.958], [6.555, 2.185, -5.408], [6.555, 6.555, -5.408], [2.185, 2.185, -5.408], [2.185, 6.555, -5.408], [6.555, 4.37, -3.863], [6.555, 0.0, -3.863], [2.185, 4.37, -3.863], [2.185, 0.0, -3.863], [0.0, 0.0, -2.318], [0.0, 4.37, -2.318], [4.37, 0.0, -2.318], [4.37, 4.37, -2.318], [0.0, 2.185, -0.772], [0.0, 6.555, -0.772], [4.37, 2.185, -0.772], [4.37, 6.555, -0.772], [2.185, 6.555, 0.772], [2.185, 2.185, 0.772], [6.555, 6.555, 0.772], [6.555, 2.185, 0.772], [2.185, 0.0, 2.318], [2.185, 4.37, 2.318], [6.555, 0.0, 2.318], [6.555, 4.37, 2.318], [4.37, 4.37, 3.863], [4.37, 0.0, 3.863], [0.0, 4.37, 3.863], [0.0, 0.0, 3.863], [4.37, 6.555, 5.408], [4.37, 2.185, 5.408], [0.0, 6.555, 5.408], [0.0, 2.185, 5.408], [6.555, 2.179, 6.975], [6.555, 6.552, 6.966], [2.185, 2.179, 6.975], [2.185, 6.552, 6.966], [6.556, 4.372, 8.524], [2.186, 4.372, 8.524], [2.185, 8.727, 8.532], [6.555, 8.727, 8.532], [0.001, 4.366, 10.09], [4.371, 4.37, 10.09], [4.37, 8.718, 10.1], [0.0, 8.715, 10.101], [4.369, 2.18, 11.615], [-0.001, 2.177, 11.615], [8.738, 6.532, 11.687], [4.368, 6.535, 11.687], [6.553, 5.01, 13.005], [2.184, 5.014, 13.006], [2.182, 7.926, 13.058], [6.553, 7.922, 13.059], [6.554, 2.09, 13.197], [2.184, 2.093, 13.198], [-0.002, 0.624, 14.467], [4.368, 0.624, 14.467], [-0.002, 3.557, 14.447], [4.369, 3.556, 14.447], [8.738, 6.459, 14.52], [4.368, 6.459, 14.52], [6.553, 4.964, 15.844], [2.183, 4.963, 15.844], [2.183, 7.938, 15.884], [6.553, 7.939, 15.884], [6.553, 2.076, 15.954], [2.183, 2.075, 15.954], [8.739, 3.534, 17.288], [4.368, 3.534, 17.288], [8.738, 6.454, 17.282], [4.368, 6.454, 17.282], [8.738, 0.617, 17.309], [4.368, 0.617, 17.308], [6.553, 4.987, 18.633], [2.183, 4.988, 18.634], [6.553, 7.907, 18.71], [2.183, 7.908, 18.71], [6.553, 2.078, 18.742], [2.183, 2.079, 18.742], [4.368, 6.468, 20.115], [8.738, 6.468, 20.115], [4.368, 0.627, 20.144], [8.738, 0.627, 20.144], [4.368, 3.54, 20.128], [8.738, 3.54, 20.128]]}}, {"contact_face": "(100)", "contact_strains_percent": [6.5, 6.5], "area_angstrom2": 38.2, "formula": "Ag28Al14Sb16", "electron_barrier_eV": 1.0, "hole_barrier_eV": 0.57, "interface_energy_J_per_m2": 0.67, "k_mesh": [4, 4, 1], "largest_force_eV_per_angstrom": 0.021, "relaxation_settled": true, "thickest_mixed_layer_angstrom": 0.0, "contact_atoms": 28, "contact_atoms_over_3.6_angstrom_from_the_semiconductors": 20, "structure_from_the_learned_potential": {"lattice_angstrom": [[4.37, 4.37, 0.0], [-4.37, 4.37, 0.0], [2.193, 2.183, 36.604]], "species": ["Ag", "Ag", "Ag", "Ag", "Ag", "Ag", "Ag", "Ag", "Sb", "Sb", "Al", "Al", "Sb", "Sb", "Al", "Al", "Sb", "Sb", "Al", "Al", "Sb", "Sb", "Al", "Al", "Sb", "Sb", "Al", "Al", "Sb", "Sb", "Al", "Al", "Sb", "Sb", "Al", "Al", "Sb", "Sb", "Ag", "Ag", "Ag", "Ag", "Ag", "Ag", "Ag", "Ag", "Ag", "Ag", "Ag", "Ag", "Ag", "Ag", "Ag", "Ag", "Ag", "Ag", "Ag", "Ag"], "cartesian_positions_angstrom": [[-0.003, 2.182, -13.81], [0.004, 6.556, -13.809], [-2.189, 4.366, -13.783], [2.187, 4.375, -13.782], [-0.001, 4.375, -11.97], [-0.001, 8.728, -11.963], [2.167, 2.185, -11.823], [-2.165, 2.186, -11.806], [-2.187, 4.38, -10.054], [2.179, 4.367, -10.055], [-4.379, 4.372, -8.504], [-0.004, 4.378, -8.501], [0.001, 2.188, -6.96], [0.002, 6.56, -6.958], [-2.185, 2.185, -5.408], [2.185, 2.185, -5.408], [-2.185, 4.37, -3.863], [2.185, 4.37, -3.863], [0.0, 0.0, -2.318], [0.0, 4.37, -2.318], [0.0, 2.185, -0.772], [0.0, 6.555, -0.772], [2.185, 6.555, 0.772], [2.185, 2.185, 0.772], [-2.185, 4.37, 2.318], [2.185, 4.37, 2.318], [0.0, 0.0, 3.863], [0.0, 4.37, 3.863], [0.0, 2.185, 5.408], [0.0, 6.555, 5.408], [-2.187, 2.184, 6.948], [2.184, 2.183, 6.943], [2.188, 4.366, 8.5], [-2.183, 4.371, 8.498], [0.001, 8.74, 10.039], [0.001, 4.368, 10.037], [-0.009, 2.183, 11.593], [0.015, 6.554, 11.596], [-2.182, 6.541, 13.336], [-2.181, 2.199, 13.366], [0.029, 4.367, 13.509], [4.36, 4.369, 13.511], [-0.004, 6.553, 15.323], [0.014, 2.183, 15.325], [-2.176, 4.377, 15.343], [2.194, 4.371, 15.359], [0.005, 4.37, 17.204], [-2.178, 6.554, 17.201], [-2.178, 2.188, 17.194], [-4.359, 4.369, 17.203], [0.006, 2.184, 19.072], [-2.178, 4.369, 19.073], [2.194, 4.37, 19.071], [0.009, 6.555, 19.072], [-4.362, 4.369, 20.951], [-2.177, 2.183, 20.943], [-2.177, 6.554, 20.938], [0.008, 4.368, 20.945]]}, "structure_relaxed_in_r2scan": {"lattice_angstrom": [[4.37, 4.37, 0.0], [-4.37, 4.37, 0.0], [2.193, 2.185, 36.605]], "species": ["Ag", "Ag", "Ag", "Ag", "Ag", "Ag", "Ag", "Ag", "Sb", "Sb", "Al", "Al", "Sb", "Sb", "Al", "Al", "Sb", "Sb", "Al", "Al", "Sb", "Sb", "Al", "Al", "Sb", "Sb", "Al", "Al", "Sb", "Sb", "Al", "Al", "Sb", "Sb", "Al", "Al", "Sb", "Sb", "Ag", "Ag", "Ag", "Ag", "Ag", "Ag", "Ag", "Ag", "Ag", "Ag", "Ag", "Ag", "Ag", "Ag", "Ag", "Ag", "Ag", "Ag", "Ag", "Ag"], "cartesian_positions_angstrom": [[-0.001, 2.183, -13.832], [0.001, 6.555, -13.832], [-2.187, 4.368, -13.808], [2.185, 4.371, -13.808], [-0.001, 4.369, -12.024], [-0.001, 8.738, -12.022], [2.181, 2.185, -11.841], [-2.181, 2.185, -11.836], [-2.186, 4.373, -10.02], [2.184, 4.369, -10.02], [-4.371, 4.372, -8.477], [-0.002, 4.371, -8.476], [-0.0, 2.186, -6.938], [-0.0, 6.557, -6.938], [-2.185, 2.185, -5.408], [2.185, 2.185, -5.408], [-2.185, 4.37, -3.863], [2.185, 4.37, -3.863], [0.0, 0.0, -2.318], [0.0, 4.37, -2.318], [0.0, 2.185, -0.772], [0.0, 6.555, -0.772], [2.185, 6.555, 0.772], [2.185, 2.185, 0.772], [-2.185, 4.37, 2.318], [2.185, 4.37, 2.318], [0.0, 0.0, 3.863], [0.0, 4.37, 3.863], [0.0, 2.185, 5.408], [0.0, 6.555, 5.408], [-2.185, 2.185, 6.942], [2.185, 2.185, 6.942], [2.186, 4.369, 8.474], [-2.184, 4.37, 8.474], [0.001, 8.739, 10.014], [0.001, 4.37, 10.013], [0.0, 2.185, 11.557], [0.008, 6.554, 11.558], [-2.18, 6.553, 13.372], [-2.179, 2.187, 13.38], [0.012, 4.369, 13.561], [4.374, 4.369, 13.562], [0.004, 6.554, 15.346], [0.008, 2.184, 15.347], [-2.177, 4.372, 15.367], [2.192, 4.368, 15.373], [0.005, 4.37, 17.223], [-2.178, 6.553, 17.219], [-2.178, 2.187, 17.213], [-4.361, 4.369, 17.222], [0.006, 2.184, 19.072], [-2.178, 4.368, 19.073], [2.193, 4.371, 19.07], [0.009, 6.556, 19.072], [-4.363, 4.37, 20.929], [-2.178, 2.184, 20.923], [-2.178, 6.555, 20.92], [0.008, 4.37, 20.926]]}}, {"contact_face": "(100)", "contact_strains_percent": [-4.8, -4.8], "area_angstrom2": 38.2, "formula": "Ag33Al16Sb18", "electron_barrier_eV": 1.08, "hole_barrier_eV": 0.49, "interface_energy_J_per_m2": 0.75, "k_mesh": [4, 4, 1], "largest_force_eV_per_angstrom": 0.029, "relaxation_settled": true, "thickest_mixed_layer_angstrom": 0.0, "contact_atoms": 33, "contact_atoms_over_3.6_angstrom_from_the_semiconductors": 25, "structure_from_the_learned_potential": {"lattice_angstrom": [[4.37, 4.37, 0.0], [-4.37, 4.37, 0.0], [-4.361, -0.015, 41.346]], "species": ["Ag", "Ag", "Ag", "Ag", "Ag", "Ag", "Ag", "Ag", "Ag", "Sb", "Sb", "Al", "Al", "Sb", "Sb", "Al", "Al", "Sb", "Sb", "Al", "Al", "Sb", "Sb", "Al", "Al", "Sb", "Sb", "Al", "Al", "Sb", "Sb", "Al", "Al", "Sb", "Sb", "Al", "Al", "Sb", "Sb", "Al", "Al", "Sb", "Sb", "Ag", "Ag", "Ag", "Ag", "Ag", "Ag", "Ag", "Ag", "Ag", "Ag", "Ag", "Ag", "Ag", "Ag", "Ag", "Ag", "Ag", "Ag", "Ag", "Ag", "Ag", "Ag", "Ag", "Ag"], "cartesian_positions_angstrom": [[-3.486, 4.824, -17.112], [-0.893, 3.946, -17.115], [1.744, 3.1, -17.078], [2.62, 5.671, -17.059], [-0.002, 6.569, -16.925], [-2.026, 5.823, -14.906], [-2.35, 2.968, -14.895], [0.678, 4.483, -14.802], [3.684, 4.246, -14.799], [-0.007, 2.182, -13.294], [0.001, 6.546, -13.02], [2.104, 2.177, -11.599], [-2.109, 2.199, -11.591], [2.187, 4.37, -10.059], [-2.184, 4.375, -10.041], [0.005, 4.385, -8.5], [-0.005, 8.73, -8.498], [0.001, 2.188, -6.969], [0.001, 6.556, -6.949], [-2.185, 2.185, -5.408], [2.185, 2.185, -5.408], [-2.185, 4.37, -3.863], [2.185, 4.37, -3.863], [0.0, 0.0, -2.318], [0.0, 4.37, -2.318], [0.0, 2.185, -0.772], [0.0, 6.555, -0.772], [2.185, 6.555, 0.772], [2.185, 2.185, 0.772], [-2.185, 4.37, 2.318], [2.185, 4.37, 2.318], [0.0, 0.0, 3.863], [0.0, 4.37, 3.863], [0.0, 2.185, 5.408], [0.0, 6.555, 5.408], [-2.176, 2.18, 6.949], [2.174, 2.189, 6.949], [-2.184, 4.369, 8.493], [2.189, 4.369, 8.509], [-0.008, 4.447, 10.04], [0.011, 8.654, 10.045], [0.007, 2.181, 11.463], [0.003, 6.551, 11.747], [2.312, 5.87, 13.245], [2.066, 2.874, 13.244], [-0.757, 4.196, 13.348], [-3.611, 4.541, 13.352], [0.001, 2.186, 15.382], [0.901, 4.81, 15.513], [3.471, 3.932, 15.515], [-1.745, 5.666, 15.554], [-2.624, 3.074, 15.557], [-0.859, 3.928, 17.705], [2.627, 5.69, 17.698], [1.745, 3.052, 17.697], [-3.509, 4.814, 17.705], [0.001, 6.555, 17.703], [-2.62, 3.064, 19.895], [0.88, 4.807, 19.896], [0.002, 2.186, 19.896], [3.494, 3.933, 19.896], [-1.746, 5.678, 19.894], [0.002, 6.555, 22.087], [-0.862, 3.93, 22.094], [2.632, 5.696, 22.084], [1.746, 3.044, 22.087], [-3.499, 4.813, 22.094]]}, "structure_relaxed_in_r2scan": {"lattice_angstrom": [[4.37, 4.37, 0.0], [-4.37, 4.37, 0.0], [-4.363, -0.011, 41.42]], "species": ["Ag", "Ag", "Ag", "Ag", "Ag", "Ag", "Ag", "Ag", "Ag", "Sb", "Sb", "Al", "Al", "Sb", "Sb", "Al", "Al", "Sb", "Sb", "Al", "Al", "Sb", "Sb", "Al", "Al", "Sb", "Sb", "Al", "Al", "Sb", "Sb", "Al", "Al", "Sb", "Sb", "Al", "Al", "Sb", "Sb", "Al", "Al", "Sb", "Sb", "Ag", "Ag", "Ag", "Ag", "Ag", "Ag", "Ag", "Ag", "Ag", "Ag", "Ag", "Ag", "Ag", "Ag", "Ag", "Ag", "Ag", "Ag", "Ag", "Ag", "Ag", "Ag", "Ag", "Ag"], "cartesian_positions_angstrom": [[-3.489, 4.822, -17.127], [-0.891, 3.942, -17.13], [1.75, 3.099, -17.091], [2.612, 5.666, -17.079], [-0.002, 6.566, -16.925], [-2.004, 5.804, -14.935], [-2.371, 2.976, -14.928], [0.679, 4.489, -14.805], [3.681, 4.252, -14.804], [-0.003, 2.184, -13.24], [0.0, 6.553, -12.982], [2.109, 2.181, -11.56], [-2.111, 2.195, -11.557], [2.185, 4.372, -10.022], [-2.185, 4.373, -10.011], [0.004, 4.384, -8.483], [-0.004, 8.729, -8.483], [-0.0, 2.186, -6.952], [-0.0, 6.556, -6.935], [-2.185, 2.185, -5.408], [2.185, 2.185, -5.408], [-2.185, 4.37, -3.863], [2.185, 4.37, -3.863], [0.0, 0.0, -2.318], [0.0, 4.37, -2.318], [0.0, 2.185, -0.772], [0.0, 6.555, -0.772], [2.185, 6.555, 0.772], [2.185, 2.185, 0.772], [-2.185, 4.37, 2.318], [2.185, 4.37, 2.318], [0.0, 0.0, 3.863], [0.0, 4.37, 3.863], [0.0, 2.185, 5.408], [0.0, 6.555, 5.408], [-2.176, 2.181, 6.941], [2.177, 2.189, 6.941], [-2.184, 4.369, 8.465], [2.186, 4.37, 8.476], [-0.007, 4.446, 10.008], [0.008, 8.663, 10.008], [0.005, 2.184, 11.422], [0.003, 6.554, 11.686], [2.31, 5.867, 13.239], [2.067, 2.875, 13.239], [-0.772, 4.181, 13.364], [-3.596, 4.559, 13.366], [0.002, 2.186, 15.358], [0.903, 4.801, 15.511], [3.47, 3.94, 15.513], [-1.743, 5.669, 15.554], [-2.623, 3.071, 15.555], [-0.856, 3.93, 17.707], [2.625, 5.693, 17.698], [1.749, 3.048, 17.698], [-3.51, 4.812, 17.707], [0.002, 6.556, 17.722], [-2.617, 3.066, 19.922], [0.881, 4.805, 19.915], [0.002, 2.186, 19.918], [3.493, 3.937, 19.915], [-1.749, 5.677, 19.922], [0.002, 6.556, 22.117], [-0.86, 3.934, 22.142], [2.629, 5.698, 22.131], [1.747, 3.044, 22.133], [-3.504, 4.81, 22.142]]}}], "notes_on_the_results": {"notes": ["in cells 1, 3 and 4 the two interfaces together are rich in the semiconductor's anions, as the search could choose among a face's endings and add atoms; a real contact with fewer to draw on could have another barrier", "the search could add or remove atoms at the chemical potentials given, as if from a reservoir, and the interface energy includes what that gained; had the two crystals been their only source, with pure elements left over, the same cells would give 0.79 J/m², or less if those elements reacted in turn"]}, "run_times": ["structure search with the learned potential PET-MAD, 4 runs (58 to 135 atoms): 369 to 615 s each on 16 vCPUs (AMD EPYC).", "r²SCAN relaxation in our DFT code, 4 runs (58 to 135 atoms): 44 to 225 s each on 16 vCPUs (AMD EPYC, Intel Xeon).", "r²SCAN single point in our DFT code (135 atoms): 1,758 s on 16 vCPUs (Intel Xeon).", "r²SCAN single point in our DFT code, 3 runs (58 to 118 atoms): 48 to 242 s each on 16 vCPUs (AMD EPYC, Intel Xeon)."]}